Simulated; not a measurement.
{"formula": "Sr3MgRu2O9", "space_group": "P2_1/c", "property": "Mössbauer parameters", "of": {"nucleus": "99Ru"}, "method": {"name": "r²SCAN", "program": "dft", "known_error": "In our tests its isomer shifts missed 11 measured ones by 0.06 mm/s on average, of a range of 1.9."}, "notes": ["The parameters are for atoms at rest. Velocities are for the γ ray of 89.4 keV. The coupling is eQVzz, for the excited level's tabulated quadrupole moment Q of +231 mb (Stone, IAEA, INDC(NDS)-0833, 2021). A site's number counts its element's sites in the structure's order.", "The hyperfine field rests on the calculated magnetic order, leaves out its orbital and dipolar parts, which can be as large, and isn't given as a value. In our tests on two oxides, with parallel spins, it was 0.9 and 2.9 times the measured one.", "The isomer shift is against Ru metal, from the density at the nucleus by a straight line that is fitted to the measured shifts of 11 sites. Four of those are complex ions, which we calculated in salts of our own choice. We haven't compared this nucleus's calculated couplings with measured ones.", "The gradients are those of the magnetic state, whose order, uneven filling of the orbitals or slight distortion can give a site a gradient or an asymmetry that the structure's symmetry forbids.", "The gradient at Ru depends on how its open d shell is filled, which spin–orbit coupling, left out here, can change. In our tests on four salts of Fe with nearly degenerate d orbitals, the splittings were mostly 1.6 to 3 times too large.", "Where the asymmetry is near 1, the signs and Vzz's axis say little.", "The remaining notes are on the crystal's structure and ground state.", "r²SCAN can choose the wrong magnetic order, or give one to a crystal that really has none."], "caution": "Some of these results are doubtful; see the notes after them.", "values": {"sites": {"Ru1": {"isomer_shift_mm_per_s": 0.07, "quadrupole_coupling_mm_per_s": 0.06, "Vzz_1e21_V_per_m2": 0.71, "asymmetry": 0.99, "contact_hyperfine_field_T": null}, "Ru2": {"isomer_shift_mm_per_s": 0.07, "quadrupole_coupling_mm_per_s": -0.06, "Vzz_1e21_V_per_m2": -0.72, "asymmetry": 0.15, "Vzz_axis": "along a", "contact_hyperfine_field_T": null}}, "mean_isomer_shift_mm_per_s": 0.07}, "structure": {"cell": {"a": 13.658, "b": 5.549, "c": 9.631, "beta": 90.33}, "sites": [["Sr", "4e", 0.0821, 0.0079, 0.666], ["Sr", "4e", 0.2496, 0.508, 0.5002], ["Sr", "4e", 0.4192, 0.0089, 0.3326], ["Mg", "2a", 0, 0, 0], ["Mg", "2b", 0.5, 0, 0], ["Ru", "4e", 0.1646, 0.4997, 0.8334], ["Ru", "4e", 0.3354, 0.5005, 0.1668], ["O", "4e", 0.0726, 0.0016, 0.1855], ["O", "4e", 0.0903, 0.7305, 0.9324], ["O", "4e", 0.0983, 0.245, 0.9241], ["O", "4e", 0.2373, 0.7358, 0.2377], ["O", "4e", 0.2464, 0.2368, 0.2289], ["O", "4e", 0.2659, 0.5023, 0.9834], ["O", "4e", 0.3992, 0.4979, 0.3419], ["O", "4e", 0.416, 0.744, 0.6046], ["O", "4e", 0.4244, 0.2303, 0.596]], "relaxed_in": "r²SCAN", "starting_structure": "a guess, made by putting other elements into another crystal's structure, and relaxing or resizing it with learned potentials"}, "ground_state": {"method": "r²SCAN", "program": "dft", "energy_above_hull_meV_per_atom": 0, "magnetic_order": "antiferromagnetic"}, "notes_on_the_results": {"notes": ["At Ru1 the asymmetry is so near 1 that the quadrupole coupling and Vzz have no sign.", "At Ru1 the calculation gives a contact hyperfine field of size 46.0 T.", "At Ru2 the calculation gives a contact hyperfine field of size 46.0 T.", "By Löwdin's projections, Ru1's d orbitals hold 5.99 electrons, and dxy + dx²−y² − (dxz + dyz)/2 − dz² is 0.00, with z along the axis of Vzz; Ru2's d orbitals hold 5.99 electrons, and dxy + dx²−y² − (dxz + dyz)/2 − dz² is 0.00, with z along the axis of Vzz. These counts move charge from anions to cations, so they compare only between sites with like neighbours, and to about 0.03 electron. A positive imbalance makes Vzz more positive, but uneven p orbitals, which aren't counted, often outweigh it.", "The remaining notes are on the crystal's structure and ground state.", "Without a U, the gap in r²SCAN of a compound with moments on an open d shell can be several times too narrow.", "The ground state leaves out spin–orbit coupling, which is strong on Ru, and can change or remove the moments, and with them the order and any gap."]}, "run_times": {"this_property": ["r²SCAN single point with electric field gradients (60 atoms, 60 k-points, spin-polarised): 3.0 min on 16 vCPUs (AMD EPYC).", "r²SCAN single point (60 atoms, 60 k-points, spin-polarised): 5.0 min on 16 vCPUs (AMD EPYC).", "Together these used 2.1 vCPU-hours."]}}